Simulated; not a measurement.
{"formula": "Ni5Pd7", "space_group": "C2/m", "property": "orbital make-up of the electronic states", "method": {"name": "r²SCAN, with Löwdin's projections of the states", "program": "our DFT code", "known_error": "In our tests on 61 crystals, our DFT code and VASP agreed within 0.05 eV on a centre and 1 point on a share nine times in ten, but another choice of orbitals often changes a share by 10 to 60% of itself, and typically moves a centre by 0.1 eV, or by 0.3 for an early metal's d and 0.7 for a metal's p."}, "notes": ["Our DFT code projects the states on free atoms' orbitals, made orthogonal by Löwdin's method, and our own script averages over energy, so counts and shares are approximate.", "A shell's centre is the mean energy of the middle 80% of its filled states, over all its element's atoms, and its marks are the means around their 10% and 90% points. Its count includes its share of the bonds, so a formally empty shell has one too.", "Energies are from the Fermi level, and states are counted down to −12 eV. A shell may have gaps between its marks, so its centre is a mean and needn't be a level. Weight in a distant band can pull a mark far out, and the centre too.", "Densities of states are of both spins, and are converged to about 5%, except beside narrow peaks and in dips. Those at the Fermi level are averaged over about 0.1 eV, so beside a steep edge they take in its tail.", "The rest of the states lies in shells that aren't named, such as most elements' outer s, or in no orbital, as between the atoms. Most metals' empty p shells aren't projected on, so their neighbours' counts and shares take in part of that weight.", "The remaining notes are on the crystal's structure and ground state.", "r²SCAN can give a metal moments that are too large, or that the real one lacks, and can choose the wrong order."], "values": {"filled_shells": {"Ni 3d": {"electrons_per_atom": 8.7, "centre_eV": -2.26, "lower_mark_eV": -4.3, "upper_mark_eV": -0.8}, "Pd 4d": {"electrons_per_atom": 9.3, "centre_eV": -3.02, "lower_mark_eV": -5.1, "upper_mark_eV": -0.9}}, "states_at_the_fermi_level_per_eV_per_atom": 0.79, "mean_states_per_eV_per_atom_in_ranges_from_the_fermi_level": {"−1.5 to 0 eV": 1.6, "−0.3 to 0 eV": 0.74, "0 to 0.3 eV": 0.95, "0 to 1.5 eV": 0.59}, "shares_at_the_fermi_level_percent": {"Ni 3d": 51, "Pd 4d": 36, "the rest": 13}, "states_at_the_fermi_level_per_eV_per_atom_of_its_element": {"Ni 3d": 0.96, "Pd 4d": 0.49}}, "structure": {"cell": {"a": 13.602, "b": 2.717, "c": 10.763, "beta": 126.01}, "sites": [["Ni", "2a", 0, 0, 0], ["Ni", "4i", 0.0013, 0, 0.2626], ["Ni", "4i", 0.3295, 0, 0.4958], ["Pd", "2c", 0, 0, 0.5], ["Pd", "4i", 0.3305, 0, 0.2496], ["Pd", "4i", 0.345, 0, 0.7461], ["Pd", "4i", 0.3473, 0, 0.011]], "relaxed_in": "r²SCAN", "starting_structure": "a calculated one from the Alexandria database"}, "ground_state": {"method": "r²SCAN", "program": "our DFT code", "energy_above_hull_meV_per_atom": 32, "magnetic_order": "ferromagnetic"}, "notes_on_the_results": {"notes": ["Within 1.5 eV of the Fermi level the density of states, per eV and atom and averaged over about 0.1 eV, is highest (2.36) at −1.10 eV. Within 1.5 eV of the Fermi level it is lowest (0.26) at the upper end of that range."]}, "run_times": {"this_property": ["Our DFT code, r²SCAN single point with density of states (12 atoms, 13×13×13 k-mesh, 25×25×25 k-mesh for the density of states, spin-polarised): 16 min on 16 vCPUs (AMD EPYC)."]}}